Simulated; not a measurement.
{"formula": "SrZnAs2", "space_group": "I4/mmm", "property": "Bader charges", "method": {"name": "r²SCAN, with Bader's analysis of the density", "program": "our DFT code", "known_error": "In our tests on over 100 crystals, our DFT code's and VASP's mean charges of an element differed by 0.01 e in the median, and by about 0.3 e at most, in perchlorates, where our DFT code's match a calculation with all the electrons."}, "notes": ["Sites are numbered by element in the order of the structure's list, and are given only where an element's atoms differ by 0.05 e or more.", "A Bader charge is not an oxidation state: in a salt it's usually smaller, and in an alloy it also counts how the atoms share the space.", "Our own script averages the atoms' charges, and gives any maximum of the density on a bond between two like atoms of a non-metal or metalloid to those atoms.", "Electrons between the atoms, as in an electride, count as an atom's unless the density has a maximum there."], "caution": "The crystal's structure or ground state is in some doubt; see the notes after the results.", "structure": {"cell": {"a": 4.044, "c": 22.342}, "sites": [["Sr", "4e", 0, 0, 0.1104], ["Zn", "4d", 0, 0.5, 0.25], ["As", "4c", 0, 0.5, 0], ["As", "4e", 0, 0, 0.3197]], "relaxed_in": "r²SCAN", "starting_structure": "a calculated one from the Alexandria database"}, "values": {"mean_charges_e": {"Sr": 1.42, "Zn": 0.5, "As": -0.96}, "charges_of_unlike_sites_e": {"As1": -0.67, "As2": -1.25}, "mean_basin_volumes_Å3": {"Sr": 19.1, "Zn": 14.1, "As": 29.1}}, "ground_state": {"method": "r²SCAN", "program": "our DFT code", "energy_above_hull_meV_per_atom": 54, "magnetic_order": "none"}, "notes_on_the_results": {"notes": ["The remaining notes are on the crystal's structure and ground state.", "Another structure of this formula, one built by analogy in space group Pnma, lies 31 meV per atom below the crystal."]}, "run_times": {"this_property": ["Our DFT code, r²SCAN single point with Bader charges (8 atoms, 576 k-points): 23 s on 4 vCPUs (Intel Xeon)."]}}